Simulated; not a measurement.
{"formula": "Sc3GaC", "space_group": "Pm-3m", "property": "Bader charges", "method": {"name": "r²SCAN, with Bader's analysis of the density", "program": "our DFT code", "known_error": "In our tests on over 100 crystals, our DFT code's and VASP's mean charges of an element differed by 0.01 e in the median, and by about 0.3 e at most, in perchlorates, where our DFT code's match a calculation with all the electrons."}, "notes": ["A Bader charge is not an oxidation state: in a salt it's usually smaller, and in an alloy it also counts how the atoms share the space.", "Our own script averages the atoms' charges, and gives any maximum of the density on a bond between two like atoms of a non-metal or metalloid to those atoms.", "Electrons between the atoms, as in an electride, count as an atom's unless the density has a maximum there."], "caution": "The crystal's structure or ground state is in some doubt; see the notes after the results.", "values": {"mean_charges_e": {"Sc": 1.56, "Ga": -2.29, "C": -2.38}, "mean_basin_volumes_Å3": {"Sc": 11.8, "Ga": 36.5, "C": 17.4}}, "structure": {"cell": {"a": 4.467}, "sites": [["Sc", "3c", 0, 0.5, 0.5], ["Ga", "1a", 0, 0, 0], ["C", "1b", 0.5, 0.5, 0.5]], "relaxed_in": "r²SCAN", "starting_structure": "a calculated one from the Materials Project"}, "ground_state": {"method": "r²SCAN", "program": "our DFT code", "energy_above_hull_meV_per_atom": 0, "magnetic_order": "none"}, "notes_on_the_results": {"notes": ["The remaining notes are on the crystal's structure and ground state.", "The ground state's bands, in r²SCAN, touch or overlap only slightly, and that functional can close a real gap."]}, "run_times": {"this_property": ["Our DFT code, r²SCAN single point with Bader charges (5 atoms, 11×11×11 k-mesh): 4 s on 4 vCPUs (AMD EPYC)."]}}